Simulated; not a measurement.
{"formula": "SrRhP", "space_group": "P2_13", "property": "orbital make-up of the electronic states", "method": {"name": "r²SCAN, with Löwdin's projections of the states", "program": "our DFT code", "known_error": "In our tests on 61 crystals, our DFT code and VASP agreed within 0.05 eV on a centre and 1 point on a share nine times in ten, but another choice of orbitals often changes a share by 10 to 60% of itself, and typically moves a centre by 0.1 eV, or by 0.3 for an early metal's d and 0.7 for a metal's p."}, "notes": ["Our DFT code projects the states on free atoms' orbitals, made orthogonal by Löwdin's method, and our own script averages over energy, so counts and shares are approximate.", "A shell's centre is the mean energy of the middle 80% of its filled states, over all its element's atoms, and its marks are the means around their 10% and 90% points. Its count includes its share of the bonds, so a formally empty shell has one too.", "Energies are from the Fermi level, and states are counted down to −12 eV, or −17 for P 3p. A shell may have gaps between its marks, so its centre is a mean and needn't be a level. Weight in a distant band can pull a mark far out, and the centre too.", "Densities of states are of both spins, and are converged to about 5%, except beside narrow peaks and in dips. Those at the Fermi level are averaged over about 0.1 eV, so beside a steep edge they take in its tail.", "The rest of the states lies in shells that aren't named, such as most elements' outer s, or in no orbital, as between the atoms. Most metals' empty p shells aren't projected on, so their neighbours' counts and shares take in part of that weight.", "The empty d shell of Sr is projected on for the shares, and not for the counts.", "The d shell of Sr is wide enough to take in part of the neighbours' states, so its weight at the Fermi level can be too high."], "values": {"filled_shells": {"Rh 4d": {"electrons_per_atom": 8.6, "centre_eV": -2.66, "lower_mark_eV": -4.9, "upper_mark_eV": -1.1}, "P 3p": {"electrons_per_atom": 3.9, "centre_eV": -3.73, "lower_mark_eV": -5.2, "upper_mark_eV": -0.8}}, "states_at_the_fermi_level_per_eV_per_atom": 0.22, "mean_states_per_eV_per_atom_in_ranges_from_the_fermi_level": {"−1.5 to 0 eV": 0.63, "−0.3 to 0 eV": 0.28, "0 to 0.3 eV": 0.19, "0 to 1.5 eV": 0.33}, "shares_at_the_fermi_level_percent": {"Rh 4d": 38, "P 3p": 29, "Sr 4d": 23, "the rest": 10}, "states_at_the_fermi_level_per_eV_per_atom_of_its_element": {"Sr 4d": 0.15, "Rh 4d": 0.25, "P 3p": 0.2}}, "structure": {"cell": {"a": 6.333}, "sites": [["Sr", "4a", 0.1212, 0.1212, 0.1212], ["Rh", "4a", 0.4073, 0.4073, 0.4073], ["P", "4a", 0.8375, 0.8375, 0.8375]], "relaxed_in": "r²SCAN", "starting_structure": "a calculated one, made by putting other elements into a structure from the Materials Project or the Crystallography Open Database and relaxing it with the learned potential PET-OMat"}, "ground_state": {"method": "r²SCAN", "program": "our DFT code", "energy_above_hull_meV_per_atom": 0, "magnetic_order": "none"}, "notes_on_the_results": {"notes": ["Within 1.5 eV of the Fermi level the density of states, per eV and atom and averaged over about 0.1 eV, is highest (1.38) at the lower end of that range. Within 1.5 eV of the Fermi level it is lowest (0.16) at +1.05 eV."]}, "run_times": {"this_property": ["Our DFT code, r²SCAN single point with density of states, 2 runs (12 atoms, 6×6×6 k-mesh, 11×11×11 k-mesh for the density of states): 23 to 26 s each on 16 vCPUs (AMD EPYC).", "Of these, the runs added for the analysis of the shells (methods run: r²SCAN) used 6.1 vCPU-minutes.", "Of these, the runs added for the analysis of the Fermi level (methods run: r²SCAN) used 6.9 vCPU-minutes.", "A calculation may also rest on runs that weren't added for it."]}}